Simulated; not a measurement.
{"formula": "NaVO3", "space_group": "Pnma", "property": "relaxed structure and formation energy", "method": {"name": "r²SCAN", "program": "dft", "known_error": "On oxides and halides in our tests, it missed measured formation enthalpies by 0.07 eV per atom and volumes by 1% on average. Its competing phases and elements may have used any of our builds. Put on one zero, their energies agreed within 0.13 meV per atom in nine of ten, but about one magnetic run in fifty ended in another state."}, "notes": ["DFT took every step of the relaxation. No distortion of lower symmetry was looked for, except any that an order of spins or orbitals brings, so the crystal may be unstable against one.", "The hull is built from a list of measured and predicted phases of these elements, in the same method. Most of those were relaxed by a learned potential and then loosely by DFT, which in a few left the potential's cell as it was.", "In our tests the cohesive energies of 22 transition metals missed by 0.4 eV per atom on average, and a compound carries its elements' errors in proportion.", "A label such as O1 counts that element's sites, in the structure's order.", "The formation energy is relative to bcc Na, bcc V and O₂ molecules.", "A real form can lie above another if it is made at high pressure or temperature. DFT can also misrank two forms, as r²SCAN puts rutile above anatase, and hcp Co above bcc.", "In a chromate or an alkali metal's vanadate, the gap in r²SCAN can be too wide, as four were by 15 to 23% in our tests."], "caution": "Some of these results are doubtful; see the notes after them.", "values": {"formation_energy_eV_per_atom": -2.492, "energy_above_hull_meV_per_atom": 10, "cohesive_energy_eV_per_atom": 5.35, "band_gap_eV": 3.37, "gap_is_direct": false, "least_direct_gap_eV": 3.44, "density_g_per_cm3": 2.96, "volume_Å3_per_atom": 13.7, "magnetic_order": "none", "dimensions_of_bonding": 3, "is_polar": false, "nearest_neighbours_Å": {"V–O": 1.63, "Na–O": 2.32}, "neighbours": {"Na": "6 O at 2.32 to 2.67 Å", "V": "5 O (2 at 1.63 to 1.66 and 3 at 1.90 to 2.02 Å, the nearest two 109° apart) [distorted VO₅ square pyramid]", "O1": "3 V (2 at 1.90 and 1 at 2.02 Å) and 1 Na at 2.67 Å", "O2": "1 V at 1.66 Å and 3 Na (1 at 2.32 and 2 at 2.40 Å)", "O3": "1 V at 1.63 Å and 2 Na at 2.39 Å"}, "shortest_distances_of_other_pairs_Å": {"V–V": 3.14, "Na–V": 3.27, "Na–Na": 3.59}, "lowest_mixture_of_other_formulas": [{"formula": "Na4V2O7", "space_group": "C2/c", "share_of_atoms": 0.52, "formation_energy_eV_per_atom": -2.414, "structure_is_from": "the Materials Project"}, {"formula": "NaV3O8", "space_group": "P2_1/m", "share_of_atoms": 0.48, "formation_energy_eV_per_atom": -2.503, "structure_is_from": "the Materials Project"}], "energy_above_that_mixture_meV_per_atom": -36}, "measured": ["Measured at an unlisted temperature: a = 14.147 Å, b = 3.650 Å and c = 5.364 Å (Kato and Takayama, Acta Crystallographica B, 1984; COD 9011241). The relaxed volume is 1.1% smaller. In the measured cell, the relaxed fractional coordinates put every atom within 0.07 Å of its measured place.", "Measured on NaVO3 (C2/c): band gap 3.1 eV (powder, 295 K, diffuse reflectance).", "Measured: density 2.92 g/cm³ (β, metamunirite, calculated from unit cell, X-ray).", "Measured: density 2.877 g/cm³ (β, metamunirite, synthetic, specific gravity).", "Measured on NaVO3 (phase not stated): formation enthalpy -1145 kJ/mol (monoclinic).", "Measured on NaVO3 (monoclinic, C2/c): formation enthalpy -1145 kJ/mol (298 K).", "Measured on NaVO3 (monoclinic, C2/c): formation enthalpy -1147 kJ/mol (298 K).", "Measured: volume 13.85 Å³/atom (diffraction)."], "structure": {"cell": {"a": 14.3, "b": 3.591, "c": 5.336}, "sites": [["Na", "4c", 0.1722, 0.25, 0.1171], ["V", "4c", 0.4142, 0.25, 0.0749], ["O", "4c", 0.0524, 0.25, 0.4997], ["O", "4c", 0.3152, 0.25, 0.9128], ["O", "4c", 0.3893, 0.25, 0.373]], "relaxed_in": "r²SCAN", "before_relaxation": {"source": "a measured one from the Crystallography Open Database", "space_group": "Pnma", "cell": {"a": 14.147, "b": 3.65, "c": 5.364}, "sites": [["Na", "4c", 0.1697, 0.25, 0.115], ["V", "4c", 0.4156, 0.25, 0.076], ["O", "4c", 0.052, 0.25, 0.506], ["O", "4c", 0.316, 0.25, 0.9], ["O", "4c", 0.39, 0.25, 0.373]]}}, "notes_on_the_results": {"notes": ["Through its 6 O, Na shares edges with 2 Na and 2 V, and corners with 4 Na (Na–O–Na 112°) and 4 V. Through its 5 O, V shares edges with 2 Na and 2 V, and corners with 4 Na and 2 V (V–O–V 142°).", "Started from a learned potential's guess instead, DFT relaxes the crystal into another form, which isn't clearly lower.", "The crystal lies 10 meV per atom above another structure of this formula, one from the Materials Project in space group C2/c. That structure has a formation energy of −2.502 eV per atom and 13.8 Å³ per atom, and is listed with 20 atoms in its primitive cell. On its own mesh of k-points, that structure's gap is 3.6 eV in r²SCAN.", "The relaxed crystal is itself among the listed phases, one from the Materials Project, and the Materials Project or the COD lists a sample in its space group.", "No moments survive from a start with parallel spins.", "The band gap is indirect, from Γ to a point near k = (0.12, 0.45, 0). The least direct gap lies at a point near k = (0, 0.41, 0). Here k is in the reciprocal axes of the conventional cell."]}, "run_times": {"relaxation_and_ground_state": ["r²SCAN single point, 3 runs (20 atoms): from 10 s (140 k-points) to 38 s (40 k-points, spin-polarised) on 4 vCPUs, summing to 59 s.", "r²SCAN relaxation, 5 runs (20 atoms): from 7 s (40 k-points, 3 steps) to 36 s (30 k-points, 10 steps) on 4 vCPUs, summing to 1.7 min.", "r²SCAN single point with band energies, 3 runs (20 atoms, 40 k-points): from 12 s (bands at 15 k-points) to 20 s (bands at 53 k-points) on 4 vCPUs (Intel Xeon), summing to 46 s.", "Together these used 14 vCPU-minutes."]}}